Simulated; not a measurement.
{"material": "amorphous Hf₀.₇Sn₀.₃O₂ on 4H-SiC", "family": "amorphous insulators on GaN and silicon carbide", "design": {"channel": "4H-SiC", "host": "Hf", "guest": "Sn", "share": 0.3, "nitrogen": 0}, "what": "one cell of amorphous Hf₀.₇Sn₀.₃O₂", "formula": "Hf24Sn10O68", "method": "Quenched from the melt with the learned potential PET-MAD, which also gave the vibrations, and relaxed with its cell in r²SCAN (our DFT code). The gap with vibrations is from one snapshot, so its difference from the gap at rest is noisy. A gap is at Γ. It passes over one filled level for every 20 anions, and up to as many empty ones that are spread over fewer than ten atoms. The optical permittivity is from r²SCAN in VASP.", "check_against_measurements": {"summary": "Barriers for holes were compared with 18 photoemission values from three groups, mostly of simple oxides on GaN. A change of insulator within one group's values was 0.63 eV off, against 1.03 eV for predicting no change, but among the metal oxides alone it was hardly better than predicting no change. Barriers for electrons failed the same check (1.6 eV off, no better than no change), and oxynitrides, the interface's own dipole and the other properties are unchecked.", "properties": {"barrier for holes": {"bar": "missed, with an error in a change of 0.63 eV, where 0.5 was allowed and predicting no change gives 1.03", "least_change_taken_as_resolved": "0.65 eV"}}, "failed": {"barrier for electrons": "an error in a change of 1.63 eV, against a bar of 0.50 and 1.60 for predicting no change"}}, "known_limit": "Against 12 measured cases on GaN and SiC, ten of this method's conduction edges were within about 0.8 eV, as often high as low. MgO's was about 3 eV too low, and that of an oxide of Al and Ti 1.5 eV too high. So a change in the barrier for electrons between insulators was no better than predicting none.", "caveats": ["By our own rule, a cell is partly crystallised if its cations' strongest Bragg peak is over half a perfect crystal's. Glassy ones have 0.15 to 0.4 of it, and some lie between.", "The hybrid's gaps of these glasses can miss those of real films by about 2 eV either way. Silica's is 9.9 eV against a measured 8.9 (Afanas'ev and Stesmans, 2000), and MgO's barriers on GaN are 2.3 eV for holes and 0.1 for electrons, against a measured 1.2 and 2.8 (Supardan and colleagues, 2019)."], "quench_ps": 13.8, "partly_crystallised": false, "density_g_cm3": 8.349, "optical_permittivity_zz": 4.127, "gap_ev": {"r2scan": 3.242, "hse06": 4.284, "dielectric_dependent_pbe0": 4.961, "dielectric_dependent_pbe0_with_vibrations": 4.792}, "cations": {"Hf": {"anions_around": 6.375, "median_bond_angstrom": 2.116}, "Sn": {"anions_around": 5.6, "median_bond_angstrom": 2.05}}, "largest_force_left_ev_angstrom": 0.019, "structure_from_learned_potential": {"lattice_angstrom": [[10.929, 0.0, 0.0], [0.0, 10.929, 0.0], [0.0, 0.0, 10.929]], "sites_fractional": [["O", 0.6165, 0.8849, 0.2172], ["Hf", 0.4409, 0.276, 0.7403], ["Hf", 0.5577, 0.8819, 0.3984], ["O", 0.0508, 0.6706, 0.3764], ["Hf", 0.727, 0.8778, 0.8321], ["O", 0.8687, 0.1964, 0.8922], ["O", 0.3527, 0.8823, 0.3677], ["Hf", 0.8735, 0.7147, 0.4502], ["O", 0.3729, 0.1193, 0.7982], ["O", 0.2786, 0.1154, 0.2362], ["Hf", 0.4278, 0.9786, 0.6822], ["O", 0.2307, 0.4773, 0.4495], ["O", 0.7202, 0.8304, 0.4742], ["O", 0.7142, 0.5038, 0.2545], ["O", 0.1844, 0.5386, 0.6883], ["Hf", 0.2449, 0.042, 0.9234], ["O", 0.4556, 0.0467, 0.4865], ["O", 0.3097, 0.579, 0.0273], ["Hf", 0.8077, 0.9951, 0.5275], ["O", 0.0193, 0.858, 0.7637], ["O", 0.5704, 0.1366, 0.6674], ["Hf", 0.8728, 0.4339, 0.1658], ["O", 0.9721, 0.0937, 0.5397], ["O", 0.2573, 0.324, 0.7422], ["O", 0.2551, 0.2256, 0.0167], ["O", 0.9456, 0.8707, 0.523], ["O", 0.5593, 0.6922, 0.311], ["O", 0.4445, 0.3117, 0.5557], ["O", 0.3852, 0.6591, 0.807], ["O", 0.8046, 0.373, 0.7178], ["Hf", 0.8013, 0.5514, 0.701], ["Sn", 0.1982, 0.7823, 0.3908], ["Sn", 0.9883, 0.6395, 0.9887], ["O", 0.7131, 0.7353, 0.7156], ["O", 0.0877, 0.087, 0.0422], ["O", 0.9692, 0.4209, 0.3291], ["O", 0.4924, 0.829, 0.5877], ["Sn", 0.532, 0.6795, 0.7], ["O", 0.753, 0.5795, 0.5143], ["Hf", 0.4185, 0.6226, 0.1659], ["O", 0.6909, 0.7985, 0.9987], ["O", 0.6392, 0.3576, 0.4199], ["O", 0.1172, 0.9229, 0.3028], ["O", 0.0024, 0.3417, 0.5655], ["O", 0.0417, 0.5334, 0.1288], ["Sn", 0.284, 0.0575, 0.4107], ["Hf", 0.0753, 0.693, 0.7036], ["O", 0.951, 0.6198, 0.597], ["O", 0.7289, 0.3511, 0.0592], ["Hf", 0.7464, 0.2059, 0.7474], ["Hf", 0.6231, 0.3358, 0.2297], ["O", 0.9765, 0.2874, 0.0877], ["Hf", 0.2544, 0.4904, 0.8562], ["Sn", 0.3068, 0.7619, 0.9405], ["O", 0.7963, 0.2615, 0.2573], ["Hf", 0.5724, 0.9419, 0.0537], ["O", 0.8242, 0.5788, 0.0548], ["O", 0.7115, 0.0295, 0.9542], ["Sn", 0.6027, 0.5429, 0.4201], ["Sn", 0.3549, 0.3545, 0.3852], ["O", 0.1975, 0.8867, 0.0275], ["O", 0.883, 0.0267, 0.1598], ["O", 0.9504, 0.8034, 0.0467], ["O", 0.6055, 0.1348, 0.134], ["Sn", 0.0374, 0.9301, 0.1362], ["Hf", 0.1237, 0.5224, 0.2937], ["O", 0.4662, 0.4753, 0.2988], ["O", 0.667, 0.04, 0.4078], ["Hf", 0.0442, 0.2395, 0.911], ["O", 0.4382, 0.7881, 0.0709], ["Hf", 0.7914, 0.152, 0.0754], ["Hf", 0.9211, 0.2563, 0.4283], ["O", 0.1661, 0.7932, 0.5723], ["Hf", 0.1703, 0.3776, 0.592], ["Hf", 0.0761, 0.9744, 0.6398], ["Hf", 0.5845, 0.191, 0.4862], ["O", 0.0388, 0.1736, 0.3227], ["O", 0.092, 0.4113, 0.8981], ["O", 0.7683, 0.1942, 0.546], ["O", 0.9264, 0.6181, 0.8208], ["Hf", 0.4149, 0.1864, 0.1219], ["O", 0.149, 0.6659, 0.8871], ["O", 0.4971, 0.5656, 0.5651], ["Sn", 0.5909, 0.4368, 0.9482], ["O", 0.8344, 0.7192, 0.2748], ["O", 0.1103, 0.1034, 0.7982], ["O", 0.2314, 0.3689, 0.2345], ["O", 0.4123, 0.0335, 0.0227], ["Hf", 0.7054, 0.694, 0.156], ["O", 0.6068, 0.2791, 0.8435], ["O", 0.5724, 0.5752, 0.0727], ["O", 0.492, 0.3473, 0.0885], ["O", 0.2392, 0.2332, 0.4659], ["O", 0.7845, 0.0086, 0.7083], ["O", 0.4251, 0.4177, 0.862], ["O", 0.6371, 0.5428, 0.8031], ["Sn", 0.1318, 0.2204, 0.1779], ["O", 0.4749, 0.2285, 0.3091], ["O", 0.3006, 0.8995, 0.8088], ["O", 0.5502, 0.903, 0.8164], ["O", 0.2495, 0.0113, 0.5865], ["O", 0.2649, 0.6545, 0.2726]]}, "structure_after_r2scan": {"lattice_angstrom": [[11.015, 0.124, -0.037], [0.124, 11.073, -0.019], [-0.037, -0.019, 10.698]], "sites_fractional": [["O", 0.6141, 0.8817, 0.2148], ["Hf", 0.4401, 0.2741, 0.7406], ["Hf", 0.5548, 0.8812, 0.3986], ["O", 0.0508, 0.6767, 0.3756], ["Hf", 0.7329, 0.8765, 0.8291], ["O", 0.8666, 0.1925, 0.8916], ["O", 0.3522, 0.8797, 0.3696], ["Hf", 0.8705, 0.7144, 0.4513], ["O", 0.3731, 0.1191, 0.7972], ["O", 0.2829, 0.1185, 0.2352], ["Hf", 0.4294, 0.9787, 0.683], ["O", 0.2285, 0.4768, 0.4526], ["O", 0.719, 0.8313, 0.474], ["O", 0.7128, 0.5022, 0.2555], ["O", 0.1805, 0.5364, 0.6907], ["Hf", 0.2477, 0.0448, 0.9233], ["O", 0.4511, 0.0479, 0.4859], ["O", 0.3098, 0.5777, 0.0285], ["Hf", 0.8067, 0.994, 0.5216], ["O", 0.0155, 0.8566, 0.766], ["O", 0.5713, 0.137, 0.6668], ["Hf", 0.8732, 0.4344, 0.1661], ["O", 0.9704, 0.088, 0.5322], ["O", 0.2589, 0.3222, 0.7437], ["O", 0.2589, 0.2261, 0.0135], ["O", 0.9426, 0.8679, 0.5227], ["O", 0.5577, 0.6911, 0.3109], ["O", 0.4462, 0.3141, 0.5558], ["O", 0.3841, 0.6613, 0.8051], ["O", 0.8042, 0.3721, 0.7199], ["Hf", 0.8022, 0.5491, 0.7026], ["Sn", 0.1993, 0.7833, 0.3922], ["Sn", 0.9857, 0.6446, 0.9939], ["O", 0.711, 0.7331, 0.7163], ["O", 0.0921, 0.092, 0.0425], ["O", 0.97, 0.4223, 0.3326], ["O", 0.4939, 0.8283, 0.5896], ["Sn", 0.532, 0.6786, 0.7017], ["O", 0.7513, 0.5795, 0.5155], ["Hf", 0.4172, 0.625, 0.1681], ["O", 0.6923, 0.7952, 0.9956], ["O", 0.6393, 0.3567, 0.4226], ["O", 0.1213, 0.9281, 0.3069], ["O", 0.0028, 0.3326, 0.5722], ["O", 0.0407, 0.532, 0.1288], ["Sn", 0.2784, 0.0565, 0.4099], ["Hf", 0.0724, 0.6914, 0.7045], ["O", 0.9504, 0.6163, 0.5961], ["O", 0.73, 0.352, 0.0576], ["Hf", 0.746, 0.2064, 0.7441], ["Hf", 0.6243, 0.3386, 0.2285], ["O", 0.9784, 0.2907, 0.0865], ["Hf", 0.2513, 0.488, 0.8607], ["Sn", 0.3044, 0.7621, 0.9393], ["O", 0.7985, 0.2618, 0.2587], ["Hf", 0.5737, 0.9411, 0.0477], ["O", 0.8242, 0.5791, 0.0543], ["O", 0.7187, 0.0228, 0.9576], ["Sn", 0.6023, 0.5406, 0.421], ["Sn", 0.3552, 0.3568, 0.3866], ["O", 0.1978, 0.8908, 0.0268], ["O", 0.8891, 0.0316, 0.1624], ["O", 0.9545, 0.8071, 0.054], ["O", 0.608, 0.1366, 0.131], ["Sn", 0.0426, 0.9366, 0.1353], ["Hf", 0.1207, 0.5249, 0.2977], ["O", 0.4647, 0.4756, 0.2994], ["O", 0.6608, 0.0377, 0.405], ["Hf", 0.0399, 0.2394, 0.9072], ["O", 0.4374, 0.7864, 0.0695], ["Hf", 0.791, 0.151, 0.075], ["Hf", 0.9231, 0.2528, 0.4286], ["O", 0.1647, 0.793, 0.5765], ["Hf", 0.1681, 0.3746, 0.5943], ["Hf", 0.0737, 0.9708, 0.6407], ["Hf", 0.583, 0.1895, 0.4833], ["O", 0.0469, 0.1779, 0.3227], ["O", 0.0919, 0.4064, 0.8955], ["O", 0.7674, 0.1914, 0.5425], ["O", 0.926, 0.6203, 0.8225], ["Hf", 0.4194, 0.1877, 0.1212], ["O", 0.1471, 0.6661, 0.8909], ["O", 0.494, 0.5689, 0.5635], ["Sn", 0.5891, 0.4367, 0.946], ["O", 0.8311, 0.7125, 0.2735], ["O", 0.1094, 0.1015, 0.7955], ["O", 0.2321, 0.3725, 0.2336], ["O", 0.4142, 0.0333, 0.0246], ["Hf", 0.7001, 0.6921, 0.1547], ["O", 0.6071, 0.2797, 0.8422], ["O", 0.5701, 0.5731, 0.0718], ["O", 0.4924, 0.3464, 0.0851], ["O", 0.243, 0.2355, 0.4675], ["O", 0.7851, 0.0083, 0.7059], ["O", 0.4255, 0.4212, 0.856], ["O", 0.638, 0.5426, 0.802], ["Sn", 0.1375, 0.2267, 0.1762], ["O", 0.4774, 0.2322, 0.3079], ["O", 0.3045, 0.9016, 0.8095], ["O", 0.5556, 0.9098, 0.8198], ["O", 0.2449, 0.0095, 0.5863], ["O", 0.2622, 0.6535, 0.2737]]}, "run_times": ["r²SCAN and HSE06 on the channel's crystal in our DFT code (8 atoms): 8 s on 16 vCPUs (Intel Xeon).", "melt, quench and vibrations of the glass with PET-MAD, 6 runs (102 atoms): 1,607 to 2,035 s each on 4 vCPUs (AMD EPYC).", "r²SCAN relaxation of the glass in our DFT code, 6 runs (102 atoms): 215 to 489 s each on 16 vCPUs (AMD EPYC, Intel Xeon).", "levels of the glass in our DFT code, once with HSE06 and twice with dielectric-dependent PBE0, 6 runs (102 atoms): 404 to 1,233 s each on 16 vCPUs (AMD EPYC, Intel Xeon).", "melt and quench of the insulator on the channel with PET-MAD, 10 runs (279 atoms): 1,294 to 2,071 s each on 16 vCPUs (AMD EPYC).", "r²SCAN relaxation of the stack in our DFT code, 10 runs (375 atoms): 292 to 770 s each on 16 vCPUs (AMD EPYC, Intel Xeon)."]}